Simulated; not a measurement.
{"formula": "Zr4RhCu", "space_group": "P4/mmm", "property": "Bader charges", "method": {"name": "r²SCAN, with Bader's analysis of the density", "program": "our DFT code", "known_error": "In our tests on over 100 crystals, our DFT code's and VASP's mean charges of an element differed by 0.01 e in the median, and by about 0.3 e at most, in perchlorates, where our DFT code's match a calculation with all the electrons."}, "notes": ["Sites are numbered by element in the order of the structure's list, and are given only where an element's atoms differ by 0.05 e or more.", "A Bader charge is not an oxidation state: in a salt it's usually smaller, and in an alloy it also counts how the atoms share the space.", "Our own script averages the atoms' charges, and gives any maximum of the density on a bond between two like atoms of a non-metal or metalloid to those atoms.", "Electrons between the atoms, as in an electride, count as an atom's unless the density has a maximum there."], "caution": "The crystal's structure or ground state is in some doubt; see the notes after the results.", "values": {"mean_charges_e": {"Zr": 0.81, "Rh": -1.7, "Cu": -1.2}, "charges_of_unlike_sites_e": {"Zr1": 0.65, "Zr2": 0.97}, "mean_basin_volumes_Å3": {"Zr": 17.9, "Rh": 23.0, "Cu": 20.0}, "electrons_outside_the_atoms_per_formula_unit": 0.36}, "structure": {"cell": {"a": 3.271, "c": 10.874}, "sites": [["Zr", "2g", 0, 0, 0.3432], ["Zr", "2h", 0.5, 0.5, 0.1513], ["Rh", "1a", 0, 0, 0], ["Cu", "1d", 0.5, 0.5, 0.5]], "relaxed_in": "r²SCAN", "starting_structure": "a calculated one from the Open Quantum Materials Database"}, "ground_state": {"method": "r²SCAN", "program": "our DFT code", "energy_above_hull_meV_per_atom": 25, "magnetic_order": "none"}, "notes_on_the_results": {"notes": ["The density has maxima away from the nuclei, whose 0.36 electrons per formula unit belong to no atom.", "The remaining notes are on the crystal's structure and ground state.", "The crystal lies 25 meV per atom above another structure of this formula, one from our own calculations in space group P4/nbm."]}, "run_times": {"this_property": ["Our DFT code, r²SCAN single point with Bader charges (6 atoms, 726 k-points): 69 s on 4 vCPUs (Intel Xeon)."]}}